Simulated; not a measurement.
{"formula": "BiPd2Se3", "space_group": "P-3m1", "property": "optical response and colour of a metal", "method": {"name": "r²SCAN", "program": "dft", "known_error": "In our tests on 21 metals, its reflectance near 633 nm missed the measured one by 4 percentage points in the median, but by 19 to 28 in copper, TiN and AuAl₂, and in an earlier test by 38 in VN."}, "notes": ["The spectrum is that of independent particles, without local fields or spin–orbit coupling. The free electrons' damping isn't calculated, but taken as 0.1 eV. The transitions between bands are smeared by 0.1 eV, and their lifetimes, which would smooth peaks and dips, are left out.", "A reflectance is a flat surface's at normal incidence, and the colour is that of its mirror reflection in daylight. They and ε are means over polarisations. The film is free-standing and has that mean ε, and the sunlight is AM1.5G. The sphere is far smaller than the wavelength, and a value for a range is a mean over photon energy.", "The lowest plasmon is taken as the first energy at which ε₁ rises through zero with an ε₂ under 2, or under 5 if that zero is sharp. The strongest peak of energy loss can lie far higher. Over 8 eV ε₁ often grazes zero, so the plasmon can be many eV wide, and another zero could have counted. Its energy hasn't been tested against measurement."], "values": {"unscreened_plasma_energy_of_free_electrons_eV": 3.42, "polarisation_of_plasmon_and_onset": "none, as they are those of the mean ε", "lowest_plasmon_eV": 17.99, "interband_onset_eV": null, "reflectance_percent": {"450 nm": 56, "550 nm": 58, "633 nm": 60, "650 nm": 61}, "permittivity_at_633_nm": {"ε1": -5.7, "ε2": 20}, "interband_ε2": {"0.5 eV": 65, "0.75 eV": 42, "1 eV": 38, "1.25 eV": 36, "1.5 eV": 30, "2 eV": 20, "3 eV": 13, "5 eV": 3.6}, "plasmonic_quality_−ε1/ε2_at_633_nm": 0.28, "colour_CIELAB": {"L*": 81, "a*": 1, "b*": 2, "C*": 2}, "sunlight_absorbed_by_an_opaque_piece_percent": 38, "daylight_through_a_10_nm_film_percent": 24, "width_of_hyperbolic_range_eV": 0.0, "absorption_of_a_small_sphere_in_water_um2_per_um3": {"400 to 700 nm": 17, "700 to 1350 nm": 4.6}, "mean_interband_ε2_from_800_to_2500_nm": 40}, "structure": {"cell": {"a": 7.717, "c": 5.196}, "sites": [["Bi", "2d", "1/3", "2/3", 0.3674], ["Pd", "1a", 0, 0, 0], ["Pd", "3e", 0.5, 0, 0], ["Se", "6i", 0.1755, 0.8245, 0.7622]], "relaxed_in": "r²SCAN", "starting_structure": "a guess, made by putting other elements into a known structure and scaling its cell"}, "ground_state": {"method": "r²SCAN", "program": "dft", "energy_above_hull_meV_per_atom": 59, "magnetic_order": "none"}, "notes_on_the_results": {"notes": ["The free electrons' plasma energy is 3.42 eV (3.4 across c and 3.5 along c). The mean ε₁ first rises through zero at 6.17 eV, but with an ε₂ of 2.5 that is too damped to count as a plasmon. With such a loss a zero counts only if its width is under a fifth of its energy, and this one's width is 1.81 eV. The lowest zero that is sharp, or has little loss, is the plasmon at 17.99 eV.", "The mean ε₂ of the transitions between bands is already over 1 at 0.3 eV, the lowest energy that is looked at, so no onset is given. A clear window, in which it stays under 1 just above the plasmon, is looked for only where the plasmon lies under 5 eV.", "The absorption of a small sphere of it in water has no strong, clear peak between 0.5 and 5 eV, but rises to 138 μm² per μm³ by 5 eV. The sphere's plasmon needs ε₁ near −3.5 and a small ε₂.", "From 5.88 eV to 6.45 eV, ε₁ is negative for one polarisation and positive for another, and that is the widest of several such stretches. But to count as hyperbolic it has to be larger in size than ε₂ in both, and no such range is 0.05 eV wide. Within that stretch it comes nearest at 6.24 eV, where ε is 0.57 + 2.4i across c and −0.59 + 2.6i along c."]}, "run_times": {"this_property": ["r²SCAN single point with independent-particle optics (12 atoms, 243 k-points, 196 bands, k·p interpolation between the k-points): 2.6 min on 4 vCPUs (Intel Xeon)."]}}